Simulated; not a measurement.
{"formula": "VO", "space_group": "R-3m", "property": "relaxed structure and ground state", "method": {"name": "vdW-DF-cx", "program": "VASP 6.6.1", "in_general": "The crystal is relaxed with density functional theory in VASP, a plane-wave PAW code, using vdW-DF-cx, a nonlocal van der Waals functional, with spin. DFT starts from a learned potential's guess (PET-MAD or PET-OMat) where that lies near the starting structure, and from the starting structure too where the guess goes far. A few collinear magnetic orders are tried wherever a moment survives, and the relaxation keeps the starting symmetry unless such an order lowers it. All this is at 0 K, for perfectly ordered crystals, without zero-point energy, spin–orbit coupling or a Hubbard U. VASP gives the energies, forces and stresses, and our own optimiser moves the atoms and the cell, with the stress corrected for the finite cutoff.", "caveats": ["This functional's exchange is a GGA's, which makes a magnetic insulator's gap far too narrow, or closes it. In our test rev-vdW-DF2 gave NiCl₂ 1.0 eV, where HSE06 gave 4.2.", "Real VO has many of both its V and its O sites empty. This is the ideal structure, with none empty."]}, "notes": ["This functional's exchange is a GGA's, which makes a magnetic insulator's gap far too narrow, or closes it. In our test rev-vdW-DF2 gave NiCl₂ 1.0 eV, where HSE06 gave 4.2."], "values": {"volume_Å3_per_atom": 9.2, "density_g_per_cm3": 6.04, "formation_energy_eV_per_atom": -1.789, "band_gap_eV": 0.62, "least_direct_gap_eV": 0.62, "magnetic_order": "antiferromagnetic", "net_spin_moment_μB_per_formula_unit": 0.0, "largest_atomic_spin_moment_μB": 1.69}, "structure": {"cell": {"a": 3.163, "c": 6.375}, "sites": [["V", "3a", 0, 0, 0], ["O", "3b", 0, 0, 0.5]], "relaxed_in": "vdW-DF-cx", "starting_structure": "a calculated one from the Materials Project", "before_relaxation": {"space_group": "Fm-3m", "cell": {"a": 4.419}, "sites": [["V", "4a", 0, 0, 0], ["O", "4b", 0.5, 0.5, 0.5]]}}, "notes_on_the_results": {"notes": ["Relaxed VO: space group R-3m, 2 atoms in the primitive cell, 9.20 Å³ per atom, 6.04 g/cm³", "The crystal began in space group Fm-3m with 2 atoms in the primitive cell, and lost some of that symmetry.", "Neighbours: V has 6 O at 2.11 Å and 6 V at 2.80 Å [VO₆ octahedron, angles 83 to 97°]. O has 6 V at 2.11 Å.", "Formation energy: −1.789 eV per atom, from bcc V (space group Im-3m) and O₂ molecules.", "Magnetism: antiferromagnetic, with no net moment. Spins are opposed in all of the V–V pairs at 2.80 Å and in none at 3.16 Å. The spins form alternating (001) layers, 2.1 Å apart. In the usual cubic axes of the undistorted crystal, they are (111) layers. The pairs that O bridges at over 140° are V–O–V at 4.23 Å (180°), all opposed. The moments within atomic spheres, whose radii are about 0.4 of each atom's shortest bond and so grow with it, are V ±1.69 μB.", "This is the lowest state found from nine collinear starts. On one structure from earlier in the search, far from the final one, rougher runs with fewer k-points give the states these energies in meV per V, by the share of V–V pairs that are opposed: 2/3 at 2.97 Å and 1/3 at 4.21 Å, −272; 2/3 at 2.97 Å and none at 4.21 Å, −254; this order (half at 2.97 Å and all at 4.21 Å), −112; parallel (1.1 μB on V), 0. With each relaxed and with the full k-points, this state lies 364 meV per V below parallel spins. The order that is lowest in the list was relaxed too, and ended clearly higher.", "This order ends lower than in the list, after a relaxation that strains the crystal by up to 13.4%.", "Band gap (vdW-DF-cx): 0.62 eV, direct. That is in the zone of the magnetic cell, which is twice as large as the crystal's primitive cell and folds its bands."]}, "run_times": {"this_calculation": ["The learned potential PET-OMat, first guess at the structure, which DFT may not use (2 atoms): 6 s on 4 vCPUs (AMD EPYC).", "VASP, vdW-DF-cx single point, 16 runs: from 9 s (2 atoms, 1,024 k-points, light settings) to 3.1 min (2 atoms, 18×18×18 k-mesh, spin-polarised) on 16 vCPUs, summing to 12 min.", "The learned potential PET-OMat, finite-difference Hessian to precondition DFT's relaxation, 12 runs: from 7 s (2 atoms) to 10 s (8 atoms) on 4 vCPUs (AMD EPYC), summing to 1.7 min.", "VASP, vdW-DF-cx relaxation, 14 runs: from 37 s (2 atoms, 18×18×18 k-mesh, 3 steps) to 15 min (2 atoms, 18×18×18 k-mesh, spin-polarised, 5 steps) on 16 vCPUs, summing to 55 min.", "VASP, vdW-DF-cx single point with band energies (4 atoms, 675 k-points, bands at 405 k-points, spin-polarised): 81 s on 16 vCPUs (AMD EPYC).", "Together these used 18 vCPU-hours."]}}